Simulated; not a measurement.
{"subject": "InGaZnO₄ with P on 11.1% of the Zn sites (1.4×10²¹ cm⁻³)", "series": ["Dopants on 11.1% of the Zn sites of InGaZnO₄ (1.4×10²¹ cm⁻³)", "P on Zn in InGaZnO₄"], "host": {"name": "InGaZnO₄", "space_group": "R3m", "conventional_vectors_ang": {"a": [-1.655, 2.867, 0.0], "b": [3.311, 0.0, 0.0], "c": [0.0, 0.0, -25.765]}, "about": "Its lattice was relaxed beforehand in our DFT code, with r²SCAN. It's a crystal with its Ga and Zn in separate layers. Real IGZO has those mixed, and in transistors is mostly amorphous.", "conduction_edge_at": "Γ", "valence_edge_at": "0.33 of the way from Γ to Z"}, "cell": {"about": "One neutral dopant in a periodic cell with the undoped lattice, so the dopants form an ordered array, all of them substitutional, with no pairs, clusters or compensating defects. It doesn't show whether so much can be dissolved, or how much of it would be active in a real sample. In particular, one neutral dopant can't form a negative DX centre by taking another's electron.", "formula": "Zn8In9Ga9O36P", "nearest_dopants_apart_ang": 9.9, "vectors_ang": [[-4.966, 8.601, 0.0], [9.932, 0.0, 0.0], [4.966, -0.956, -8.588]]}, "structure": {"method": "r²SCAN in VASP 6.6.1 (our patched build), on a k-mesh of 3×3×3, through Γ, with our own optimiser. PBEsol first relaxed 6 starts with no symmetry in a cell of 63 atoms: the dopant on its site, with its neighbours moved out or in, with a bond broken in either of two ways, and shaken. r²SCAN then relaxed the lowest few there, each with the symmetry that it nearly had, and the best once more with no symmetry and a bond stretched. That search was repeated in a cell of 28 atoms, where free electrons cost more, and its best form, if new, was tried too. A form with less symmetry is taken only if it's lower by about 0.03 eV. In r²SCAN, a dopant whose valence differs from the replaced atom's began with a moment, and unless one is given lost it, or was lower without it. A hybrid's own relaxation, which wasn't run, might trap a carrier that this leaves free.", "known_error": "The search can miss a lower form for a dopant with two or more spare electrons. ", "site": "Zn site, beside 4 O", "point_group": "m", "dopant's_move_ang": 0.18, "bonds_ang": ["O 1.644", "O 1.644", "O 1.668", "O 2.909"], "the_replaced_atom's_bonds_ang": ["O 1.969", "O 1.993", "O 1.993", "O 1.993"], "atoms_near_the_dopant_ang": ["P 0.000 0.000 0.000", "O -1.306 -0.902 0.426", "O 1.306 -0.902 0.426", "O 0.000 -0.181 -1.658", "O 0.000 0.103 2.642", "O 0.000 2.719 1.035", "Zn 3.274 0.035 0.213", "Zn -3.275 0.035 0.213", "Zn 1.576 -2.900 0.145", "Zn -1.576 -2.900 0.145", "Zn -1.665 2.912 0.152", "Zn 1.665 2.912 0.152", "Ga -1.574 -0.902 2.867", "Ga 1.574 -0.902 2.867", "Ga 0.000 2.062 2.759", "In -1.684 -1.010 -2.829", "In 1.684 -1.010 -2.829", "In 0.000 1.919 -2.915", "O 3.271 0.022 -1.747", "O -3.271 0.022 -1.747", "O -1.640 2.818 -1.815", "O 1.640 2.818 -1.815", "O 1.635 -2.895 -1.814", "O -1.635 -2.895 -1.814", "O 3.294 1.943 0.745", "O -3.294 1.943 0.745", "O 0.000 -3.904 0.740", "O 3.215 -0.053 2.538", "O -3.215 -0.053 2.538", "O -1.607 -2.750 2.610", "O 1.607 -2.750 2.610"], "other_forms": [{"energy_over_it_eV": 0.06, "site": "Zn site, beside 4 O", "point_group": "m", "dopant's_move_ang": 0.23, "bonds_ang": ["O 1.553", "O 1.553", "O 1.554", "O 1.583"]}, {"energy_over_it_eV": 0.93, "site": "Zn site, beside 4 O", "point_group": "m", "dopant's_move_ang": 0.25, "bonds_ang": ["O 1.595", "O 1.634", "O 2.353", "O 2.353"]}], "notes": ["This cell's shape keeps only a mirror of the crystal's symmetry.", "Here the host is distorted throughout the cell, which changes its bands too.", "Another site or form lies close, and the other methods might prefer it."]}, "lattice_strain": {"method": "r²SCAN in VASP 6.6.1 (our patched build): the doped cell's stress, less the undoped cell's and corrected for the plane waves' cutoff and the forces left on its atoms, over the host's stiffness. This is the strain that would free the cell, to first order, averaged over the dopant's orientations. It includes the free carriers' own effect. The bands below are at the undoped lattice, and the gap's further change is the undoped host's under this strain, in r²SCAN.", "known_error": "Against measured lattices, for 17 dopants in Si, Ge, diamond, GaAs, GaSb and two oxides, the median error in the strain over the dopants' density was 0.25 Å³, or 9%, with every sign right, which passed our check. In those oxides, Nb's in SrTiO₃ was 1% too large, and Sn's in In₂O₃ 37% too small. It has no layered host.", "mean_linear_strain_percent": 0.321, "by_axis_percent": {"across c": 0.219, "along c": 0.526}, "linear_strain_over_the_dopants'_density_ang3": 2.36, "gap's_further_change_eV": -0.042}, "bands": {"method": "Each method is a self-consistent run in VASP 6.6.1 (our patched build) on the structure above, with a Gaussian smearing of 0.08 eV and no spin–orbit coupling. Our own script unfolds its orbitals by projecting them on the host's Bloch states. A doped cell's band edge is where most of the weight of the host's edge state has gone, so the dopant's own states may lie in the gap beyond it. Where the dopant splits degenerate states, an edge or valley is the mean of those that fold onto one k-point of the cell. Changes are from the same cell with no dopant, and an edge's own shift is against the mean potential at the cores of the host's atoms beyond the dopant's neighbours. A share on an atom is that of the weight within all the atoms' spheres. Carriers count as free where over half of their orbital (or 35%, if that gives a whole number of them) lies on the host's few states nearest the edge, or nearly all on its nearest dozen, and the edge itself holds some. Two filled orbitals that share one such state evenly count as one. The plane waves reach 430 eV, with the PAW files Ga_d_GW, In_d_GW, O_GW, P_GW and Zn_GW. The undoped host's Fermi surface for that many carriers comes from fine k-meshes of its primitive cell, in the same method, at 0 K, and gives the rigid bands' values. The unfolded band's shift and slope at one pair of k-points then give the values with the dopant, and those with the same carriers in a uniform background in its place. Those points lie away from the array's Bragg planes, on HSE06's surface for the nearest of 0.5, 1, 2 or 3 carriers in the cell. An ordered array also slows an orbital just by mixing in the host's states that it folds nearby, as a random alloy wouldn't. So the slope is divided by that which the same mixture of up to 14 of the nearest would have in the rigid bands. The Fermi level and the edges keep the array's repulsion between those states, except among nearly level ones, whose mean is taken. The optical mass is ne²/ε₀ωp², with ωp unscreened, so a measured plasma edge lies lower by about √ε∞. It has no enhancement by phonons. None of these functionals has the carriers' dynamical screening, which narrows a real doped crystal's gap, and only the hybrid has part of their exchange. The absorption edge is the lowest vertical transition that the carriers don't block, whether or not it's allowed, with no excitons or band tails. The band that holds no carriers is taken to shift as its edge does. The array folds host states near the conduction edge onto each other, and the dopant's self-consistent potential mixes them. The scattering potential is the root-mean-square matrix element between those that first become nearly level, about 1.51 eV from the edge and 0.73 Å⁻¹ apart, times the cell's volume. Where a second band is nearly level at the same wavevector, the mean includes the element with it too, which may be zero by symmetry. In the Born approximation the rate of scattering between them goes as its square. It isn't a mobility, and says nothing of scattering between other states. It's left out where the dopant mixes them strongly with further levels. Levels are from the doped cell's valence edge, and their ranges are over the k-points that were run. The dopant's own are the states with over a quarter of their weight on it, within the energies that were looked at. For these levels, an edge that isn't well defined is taken as the undoped cell's, aligned by the potential at the cores, or, in a cell with no free carriers or partly filled band, as its lowest empty level, if that is higher.", "known_error": "The masses missed our check against measured plasma energies: for 10 pairs of host and dopant, HSE06's median error was 32%, and the meta-GGAs' 19 to 34%. In HSE06, Mo in In₂O₃ got no mass, and counts as a miss. P in Ge was within 1%, Sn in In₂O₃ about 10% too light, C in GaAs 45% too heavy, and Nb in SrTiO₃ 65% too light. Two labs' masses for Al in ZnO themselves differ by a factor of 1.8. The rise of the absorption edge, or of the Fermi level over the valence edge, missed our check: for 10 donors in oxides and GaN, HSE06's was always above the measured one, by a median of 0.24 eV, or 82%, and the meta-GGAs' by 0.23 to 0.29 eV. It had the right order in 39 of the 41 pairs of one lab's samples that differ by over 0.05 eV. The gap's narrowing by carriers missed our check: for Si in β-Ga₂O₃ and Zn in GaAs, HSE06 gave only about 12% of that inferred from measurements, and the meta-GGAs about 5%. Which of a dopant's carriers are bound, and its own levels, weren't checked against measurements, and one dopant in a cell can't be a mixture of charge states. Mo on 6.25% of In₂O₃'s In sites has no free electrons here in HSE06, though measured Mo-doped films have 2 to 5×10²⁰ cm⁻³. In our tests on F in ZnO and Al in Si, a cutoff of 620 eV with finer grids moved the meta-GGAs' change of gap, Fermi level and mass by at most 1%. For Al in 54 atoms of Si, a finer k-mesh moved HSE06's by 3%, 1% and under 1%. The array's shape matters. For 147 dopants in two shapes of cell, scaled to one concentration, r²SCAN's change of gap differed by a median of 0.012 eV (28% of it), and for one in ten by over 0.04 eV, or more than its own size. Between two shapes of cell, for 120 donors and acceptors in r²SCAN, the dopant's effect on the Fermi level differed by a median of 0.006 eV (2% of its depth), and for one in ten by over 0.04 eV (9%). Its effect on the mass differed by under 4% of the mass for nine in ten.", "HSE06, a screened hybrid": {"k_mesh": "2×2×2, shifted off Γ", "spin": "It was run without spin.", "outcome": "Each dopant gives 1 free electron to the host's conduction band, or 1.4×10²¹ cm⁻³.", "undoped_gap_eV": 2.995, "conduction_edge": {"shift_eV": 0.107, "weight_kept_percent": 74, "on_the_dopant_percent": 7.8, "split_between": [{"shift_eV": -1.585, "weight_percent": 21}, {"shift_eV": 0.107, "weight_percent": 74}]}, "valence_edge": {"note": "It isn't well defined, since the dopant spreads its weight over levels that lie well apart.", "split_between": [{"shift_eV": -0.357, "weight_percent": 8}, {"shift_eV": -0.207, "weight_percent": 17}, {"shift_eV": 0.072, "weight_percent": 18}, {"shift_eV": 0.248, "weight_percent": 13}]}, "free_electrons": {"with_the_dopant": {"fermi_level_above_the_conduction_edge_eV": 1.102, "optical_mass_in_electron_masses": 0.484, "unscreened_plasma_energy_eV": 1.97}, "undoped_in_a_uniform_background": {"gap_change_eV": -0.13, "fermi_level_above_the_conduction_edge_eV": 1.374, "absorption_edge's_rise_eV": 1.253, "optical_mass_in_electron_masses": 0.441, "unscreened_plasma_energy_eV": 2.06}, "undoped_with_rigid_bands": {"fermi_level_above_the_conduction_edge_eV": 1.329, "absorption_edge's_rise_eV": 1.338, "optical_mass_in_electron_masses": 0.453, "optical_mass_by_axis": {"across c": 0.424, "along c": 0.526}, "unscreened_plasma_energy_eV": 2.04, "states_at_the_fermi_level_per_eV_cm3": 2e+21}}, "band_at_the_fermi_surface": {"slope_over_the_undoped_band's": 0.94, "with_only_the_seven_nearest_put_down_to_the_array": 0.93, "with_the_array's_own_slowing": 0.91, "weight_kept_percent": 88, "on_the_dopant_percent": 1.5, "mostly_in_its_shell": "p", "on_the_replaced_atom_when_undoped_percent": 0.9}, "scattering_potential_for_electrons_eV_ang3": 38.0, "impurity_bands_in_the_gap": [{"range_at_its_few_k_points_eV": [0.15, 0.25], "on_the_dopant_percent": 0, "on_its_neighbours_percent": 29, "can_hold_electrons": 2}, {"range_at_its_few_k_points_eV": [1.41, 1.66], "on_the_dopant_percent": 34, "on_its_neighbours_percent": 48, "can_hold_electrons": 2}], "dopant's_own_levels": [{"shell": "p", "range_at_its_few_k_points_eV": [1.59, 1.64], "on_the_dopant_percent": 34}], "energies_looked_at_eV": [-1.4, 6.6], "notes": ["Its k-mesh is too coarse to give a wide band's mean level or filling, and may part one such band into several entries."]}, "r²SCAN, a meta-GGA": {"k_mesh": "5×5×5, through Γ", "spin": "It was run without spin.", "outcome": "Each dopant gives 1 free electron to the host's conduction band, or 1.4×10²¹ cm⁻³.", "undoped_gap_eV": 1.749, "conduction_edge": {"shift_eV": 0.351, "weight_kept_percent": 57, "on_the_dopant_percent": 13.0, "split_between": [{"shift_eV": -0.78, "weight_percent": 37}, {"shift_eV": 0.351, "weight_percent": 57}]}, "valence_edge": {"note": "It isn't well defined, since the dopant spreads its weight over levels that lie well apart.", "split_between": [{"shift_eV": -0.258, "weight_percent": 17}, {"shift_eV": 0.024, "weight_percent": 21}, {"shift_eV": 0.196, "weight_percent": 15}]}, "free_electrons": {"with_the_dopant": {"fermi_level_above_the_conduction_edge_eV": 0.964, "optical_mass_in_electron_masses": 0.517, "unscreened_plasma_energy_eV": 1.91}, "undoped_in_a_uniform_background": {"gap_change_eV": -0.002, "fermi_level_above_the_conduction_edge_eV": 1.344, "absorption_edge's_rise_eV": 1.351, "optical_mass_in_electron_masses": 0.463, "unscreened_plasma_energy_eV": 2.01}, "undoped_with_rigid_bands": {"fermi_level_above_the_conduction_edge_eV": 1.338, "absorption_edge's_rise_eV": 1.346, "optical_mass_in_electron_masses": 0.464, "optical_mass_by_axis": {"across c": 0.444, "along c": 0.512}, "unscreened_plasma_energy_eV": 2.01, "states_at_the_fermi_level_per_eV_cm3": 2.1e+21}}, "band_at_the_fermi_surface": {"slope_over_the_undoped_band's": 0.9, "with_only_the_seven_nearest_put_down_to_the_array": 0.89, "with_the_array's_own_slowing": 0.87, "weight_kept_percent": 87, "on_the_dopant_percent": 1.8, "mostly_in_its_shell": "p", "on_the_replaced_atom_when_undoped_percent": 0.8}, "scattering_potential_for_electrons_eV_ang3": 40.0, "impurity_bands_in_the_gap": [{"mean_eV": 0.14, "range_eV": [0.09, 0.2], "filled_percent": 100, "on_the_dopant_percent": 0, "on_its_neighbours_percent": 27, "can_hold_electrons": 2}, {"mean_eV": 1.26, "range_eV": [0.97, 1.32], "filled_percent": 100, "on_the_dopant_percent": 30, "on_its_neighbours_percent": 48, "can_hold_electrons": 2}], "dopant's_own_levels": [{"shell": "p", "lies": "in the gap", "mean_eV": 1.26, "range_eV": [1.1, 1.32], "filled_percent": 100, "on_the_dopant_percent": 30}], "energies_looked_at_eV": [-1.4, 5.6]}, "TASK, a meta-GGA made for band gaps": {"k_mesh": "5×5×5, through Γ", "spin": "It was run without spin.", "outcome": "Each dopant gives 1 free electron to the host's conduction band, or 1.4×10²¹ cm⁻³.", "undoped_gap_eV": 2.672, "conduction_edge": {"shift_eV": 0.155, "weight_kept_percent": 76, "on_the_dopant_percent": 6.5, "split_between": [{"shift_eV": -1.476, "weight_percent": 18}, {"shift_eV": 0.155, "weight_percent": 76}]}, "valence_edge": {"note": "It isn't well defined, since the dopant spreads its weight over levels that lie well apart.", "split_between": [{"shift_eV": -0.271, "weight_percent": 17}, {"shift_eV": 0.031, "weight_percent": 21}, {"shift_eV": 0.245, "weight_percent": 14}]}, "free_electrons": {"with_the_dopant": {"fermi_level_above_the_conduction_edge_eV": 1.021, "optical_mass_in_electron_masses": 0.516, "unscreened_plasma_energy_eV": 1.91}, "undoped_in_a_uniform_background": {"gap_change_eV": -0.034, "fermi_level_above_the_conduction_edge_eV": 1.262, "absorption_edge's_rise_eV": 1.239, "optical_mass_in_electron_masses": 0.47, "unscreened_plasma_energy_eV": 2.0}, "undoped_with_rigid_bands": {"fermi_level_above_the_conduction_edge_eV": 1.249, "absorption_edge's_rise_eV": 1.26, "optical_mass_in_electron_masses": 0.474, "optical_mass_by_axis": {"across c": 0.443, "along c": 0.549}, "unscreened_plasma_energy_eV": 1.99, "states_at_the_fermi_level_per_eV_cm3": 2.1e+21}}, "band_at_the_fermi_surface": {"slope_over_the_undoped_band's": 0.92, "with_only_the_seven_nearest_put_down_to_the_array": 0.91, "with_the_array's_own_slowing": 0.88, "weight_kept_percent": 88, "on_the_dopant_percent": 1.3, "mostly_in_its_shell": "p", "on_the_replaced_atom_when_undoped_percent": 0.8}, "scattering_potential_for_electrons_eV_ang3": 29.0, "impurity_bands_in_the_gap": [{"mean_eV": 0.19, "range_eV": [0.14, 0.25], "filled_percent": 100, "on_the_dopant_percent": 0, "on_its_neighbours_percent": 28, "can_hold_electrons": 2}, {"mean_eV": 1.36, "range_eV": [1.2, 1.41], "filled_percent": 100, "on_the_dopant_percent": 32, "on_its_neighbours_percent": 50, "can_hold_electrons": 2}], "dopant's_own_levels": [{"shell": "p", "lies": "in the gap", "mean_eV": 1.36, "range_eV": [1.2, 1.4], "filled_percent": 100, "on_the_dopant_percent": 32}], "energies_looked_at_eV": [-1.4, 6.3]}, "LAK, a meta-GGA made for gaps and bonding": {"k_mesh": "5×5×5, through Γ", "spin": "It was run without spin.", "outcome": "Each dopant gives 1 free electron to the host's conduction band, or 1.4×10²¹ cm⁻³.", "undoped_gap_eV": 1.981, "conduction_edge": {"shift_eV": 0.292, "weight_kept_percent": 66, "on_the_dopant_percent": 10.0, "split_between": [{"shift_eV": -0.968, "weight_percent": 29}, {"shift_eV": 0.292, "weight_percent": 66}]}, "valence_edge": {"note": "It isn't well defined, since the dopant spreads its weight over levels that lie well apart.", "split_between": [{"shift_eV": -0.259, "weight_percent": 16}, {"shift_eV": 0.034, "weight_percent": 21}, {"shift_eV": 0.216, "weight_percent": 15}]}, "free_electrons": {"with_the_dopant": {"fermi_level_above_the_conduction_edge_eV": 1.0, "optical_mass_in_electron_masses": 0.513, "unscreened_plasma_energy_eV": 1.91}, "undoped_in_a_uniform_background": {"gap_change_eV": 0.017, "fermi_level_above_the_conduction_edge_eV": 1.312, "absorption_edge's_rise_eV": 1.337, "optical_mass_in_electron_masses": 0.463, "unscreened_plasma_energy_eV": 2.02}, "undoped_with_rigid_bands": {"fermi_level_above_the_conduction_edge_eV": 1.309, "absorption_edge's_rise_eV": 1.317, "optical_mass_in_electron_masses": 0.464, "optical_mass_by_axis": {"across c": 0.443, "along c": 0.511}, "unscreened_plasma_energy_eV": 2.01, "states_at_the_fermi_level_per_eV_cm3": 2.1e+21}}, "band_at_the_fermi_surface": {"slope_over_the_undoped_band's": 0.9, "with_only_the_seven_nearest_put_down_to_the_array": 0.9, "with_the_array's_own_slowing": 0.88, "weight_kept_percent": 87, "on_the_dopant_percent": 1.7, "mostly_in_its_shell": "p", "on_the_replaced_atom_when_undoped_percent": 0.9}, "scattering_potential_for_electrons_eV_ang3": 35.0, "impurity_bands_in_the_gap": [{"mean_eV": 0.16, "range_eV": [0.11, 0.22], "filled_percent": 100, "on_the_dopant_percent": 0, "on_its_neighbours_percent": 28, "can_hold_electrons": 2}, {"mean_eV": 1.24, "range_eV": [1.01, 1.3], "filled_percent": 100, "on_the_dopant_percent": 30, "on_its_neighbours_percent": 50, "can_hold_electrons": 2}], "dopant's_own_levels": [{"shell": "p", "lies": "in the gap", "mean_eV": 1.24, "range_eV": [1.11, 1.3], "filled_percent": 100, "on_the_dopant_percent": 30}], "energies_looked_at_eV": [-1.4, 5.8]}, "agreement": "The methods agree on the number of free carriers. Against the rigid bands', the optical mass changes by no more than 8% in HSE06, and rises in r²SCAN, TASK and LAK. That difference may be due to the correction for the array, rather than to the functionals."}, "repeat_in_a_second_code": {"method": "This case was drawn to be run in PBEsol in both VASP and Quantum ESPRESSO 7.5 (PseudoDojo's norm-conserving potentials, at 90 Ry), on the same structure and k-points. That tests the programs and potentials, and not the functional or our unfolding, since both take VASP's weights. Nor are these strains predictions, as the atoms aren't at rest in PBEsol.", "conduction_band's_slope_over_the_undoped_one's": {"VASP": 0.881, "Quantum ESPRESSO": 0.882, "difference_percent": 0}, "linear_strain_over_the_dopants'_density_ang3": {"VASP": 2.29, "Quantum ESPRESSO": 2.23, "difference_percent": -3}}, "run_times": ["PBEsol bands of the doped cell in Quantum ESPRESSO (63 atoms): 875 s on 32 vCPUs (Intel Xeon).", "PBEsol bands of the undoped cell in Quantum ESPRESSO (63 atoms): 1,118 s on 32 vCPUs (AMD EPYC)."]}